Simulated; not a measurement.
{"formula": "YRhPdZn", "space_group": "F-43m", "property": "plasma frequency and Fermi velocity", "method": {"name": "r²SCAN", "program": "The DFT code and BoltzTraP2 26.3.1", "known_error": "In our tests on 28 metals, its plasma frequencies missed the measured ones by 13% in the median and were mostly too high, most of all in the magnets Fe and FeSn, at 1.7 and 2.6 times the measured."}, "notes": ["BoltzTraP2 interpolated the bands from 624 irreducible k-points. The sums over the Fermi surface are at 300 K, without spin–orbit coupling. The plasma frequency is Drude's, unscreened. All electrons are taken to have one mean free path λ, which isn't calculated. Correlations that make electrons heavier are left out."], "values": {"plasma_frequency_eV": 4.41, "rms_fermi_velocity_1e5_m_per_s": 4.59, "resistivity_times_mean_free_path_1e-16_ohm_m2": 13.7}, "structure": {"cell": {"a": 6.476}, "sites": [["Y", "4a", 0, 0, 0], ["Rh", "4c", 0.25, 0.25, 0.25], ["Pd", "4d", 0.75, 0.75, 0.75], ["Zn", "4b", 0.5, 0.5, 0.5]], "relaxed_in": "r²SCAN", "starting_structure": "a calculated one from the Alexandria database"}, "ground_state": {"method": "r²SCAN", "program": "dft", "energy_above_hull_meV_per_atom": 71, "magnetic_order": "none"}, "notes_on_the_results": {"notes": ["On their own k-mesh, these sums have 0.60 states per eV and atom at the Fermi level."]}, "run_times": {"this_property": ["r²SCAN single point with band energies, 7 runs (4 atoms, 9×9×9 k-mesh): from 6 s (bands at 47 k-points) to 22 s (bands at 624 k-points) on 4 vCPUs (Intel Xeon), summing to 1.8 min.", "BoltzTraP2, band interpolation and Boltzmann transport, 4 runs (4 atoms, 3 bands): from 8 s (47 irreducible k-points) to 11 s (624 irreducible k-points) on 4 vCPUs (AMD EPYC), summing to 36 s.", "Together these used 9.5 vCPU-minutes."]}}